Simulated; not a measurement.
{"formula": "Pb3(SeO3)2I2", "space_group": "C2/c", "property": "dielectric response", "method": {"name": "r²SCAN perturbation theory, at 0 K", "program": "dft", "known_error": "In our tests of r²SCAN on salts of Pb or Bi, without spin–orbit coupling, the static permittivity was typically 17% from the measured one and up to 68% (12 crystals), and no electronic permittivity under 10 was compared with a measurement."}, "notes": ["The indices and the reflectance, at normal incidence, hold well below the gap and above the vibrations, and the polarisability is by Clausius and Mossotti's relation. A single permittivity is a mean over directions, and the single index and the reflectance follow from the mean electronic permittivity. The principal indices are listed lowest first, and the birefringence is their spread.", "Tensors have x along a and y in the plane of a and b, and a Born tensor is that of the atom at its site's listed position, with a row for each direction of the field. An element's sites are numbered in the structure's order.", "The listed frequencies are harmonic, at Γ and transverse, with each degenerate set given once. Stability away from Γ wasn't calculated.", "The remaining notes are on the crystal's structure and ground state.", "The gap in r²SCAN is typically 20 to 30% too narrow, by our tests.", "With spin–orbit coupling a gap in r²SCAN is usually too narrow, so it needn't be nearer the real one than the gap without."], "caution": "Some of these results are doubtful; see the notes after them.", "values": {"static_permittivity": 24.1, "electronic_permittivity": 4.87, "ionic_permittivity": 19.2, "refractive_index": 2.21, "principal_refractive_indices": [2.069, 2.237, 2.31], "birefringence": 0.241, "reflectance_below_the_gap": 0.142, "electronic_polarisability_Å3_per_formula_unit": 38.4, "static_permittivity_tensor": [[27.9, 0, 5.7], [0, 29.5, 0], [5.7, 0, 14.9]], "electronic_permittivity_tensor": [[4.74, 0, 0.52], [0, 5.0, 0], [0.52, 0, 4.88]], "born_charges_e": [{"site": "Pb1", "mean": 3.45, "tensor": [[3.42, 0, 0.26], [0, 3.82, 0], [0.45, 0, 3.12]]}, {"site": "Pb2", "mean": 3.63, "tensor": [[3.71, -0.27, 0.26], [-0.22, 3.75, -0.32], [0.4, -0.09, 3.44]]}, {"site": "Se", "mean": 2.8, "tensor": [[3.29, -0.46, 0.43], [-0.59, 3.1, -0.2], [0.28, -0.24, 2.01]]}, {"site": "I", "mean": -1.69, "tensor": [[-1.22, -0.16, -0.56], [-0.16, -1.8, 0.03], [-0.47, 0.06, -2.05]]}, {"site": "O1", "mean": -2.02, "tensor": [[-3.5, 0.45, 0.49], [0.4, -1.66, -0.45], [-0.25, -0.33, -0.91]]}, {"site": "O2", "mean": -2.18, "tensor": [[-1.64, 0.37, -0.58], [0.31, -2.71, 0.79], [-0.24, 0.06, -2.2]]}, {"site": "O3", "mean": -2.26, "tensor": [[-2.35, 0.59, -0.17], [0.35, -2.59, 0.28], [0.07, -0.19, -1.84]]}], "infrared_active_frequencies_cm-1": [40, 41, 50, 52, 52, 59, 60, 62, 69, 70, 75, 88, 89, 91, 111, 122, 134, 135, 150, 161, 174, 179, 207, 216, 324, 335, 368, 391, 436, 439, 604, 611, 678, 687, 799, 801], "permittivity_that_each_adds": [1.2, 1.76, 0.31, 0.99, 1.23, 3.83, 0.21, 1.48, 2.44, 0.52, 0.32, 1.19, 0.58, 0.2, 0.39, 0.22, 0.45, 0.11, 0.01, 0.04, 0.2, 0.28, 0.09, 0.08, 0.07, 0.04, 0.12, 0.03, 0.23, 0.03, 0.21, 0.07, 0.16, 0.04, 0.0, 0.07], "other_optical_frequencies_cm-1": [18, 23, 34, 44, 47, 50, 51, 58, 60, 63, 68, 73, 75, 78, 81, 86, 89, 111, 122, 135, 142, 149, 162, 178, 183, 206, 216, 325, 335, 368, 388, 440, 460, 605, 612, 689, 690, 796, 799], "highest_polar_longitudinal_frequency_cm-1": 825}, "structure": {"cell": {"a": 13.522, "b": 5.794, "c": 14.618, "beta": 93.76}, "sites": [["Pb", "4e", 0, 0.0772, 0.25], ["Pb", "8f", 0.2056, 0.4758, 0.8455], ["Se", "8f", 0.1018, 0.491, 0.6313], ["I", "8f", 0.1403, 0.0109, 0.946], ["O", "8f", 0.0171, 0.4515, 0.3501], ["O", "8f", 0.1368, 0.2683, 0.7043], ["O", "8f", 0.1555, 0.2853, 0.1978]], "relaxed_in": "r²SCAN", "starting_structure": "a calculated one from the Materials Project"}, "ground_state": {"method": "r²SCAN", "program": "dft", "energy_above_hull_meV_per_atom": 0, "magnetic_order": "none"}, "notes_on_the_results": {"notes": ["The k-mesh may be coarse for the vibrations. It wasn't refined further, since a small error in their forces would change the static permittivity by under 4%.", "Of the 19.2 that the ions add to the mean permittivity, 3.83 comes from the vibration at 59 cm⁻¹ (kinetic energy 67% I and 25% Pb), 2.44 from that at 69 cm⁻¹ (47% Pb and 43% I) and 1.76 from that at 41 cm⁻¹ (67% I and 24% Pb). The lowest vibration that adds 0.1 or more is at 40 cm⁻¹ (69% I and 29% Pb), and adds 1.20. The polar vibrations' mean frequency, weighted by what each adds and taken over inverse squares, is 60 cm⁻¹.", "The lowest optical vibration's kinetic energy is 66% Pb and 16% Se, and the highest one's 89% O and 11% Se.", "The lowest frequency is too near zero to tell whether the crystal would distort, since for such a vibration a real one under 20 cm⁻¹ can't be told from an imaginary one.", "The structure's symmetry forbids piezoelectricity.", "The remaining notes are on the crystal's structure and ground state.", "The ground state's band edges weren't searched for again with spin–orbit coupling, so its gap with that may be too wide."]}, "run_times": {"this_property": ["r²SCAN DFPT Γ-point phonons, permittivity and Born charges with their ground state (26 atoms, 16 k-points, further k-points of its own for the field's response): 1.7 min on 16 vCPUs (AMD EPYC)."]}}